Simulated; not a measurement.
{"formula": "NaCaBe2(BO3)2F", "space_group": "Cc", "property": "band gap under pressure", "method": {"name": "r²SCAN, from cells of slightly less and more volume with the shape and atoms relaxed, at 0 K", "program": "dft", "known_error": "In our tests of r²SCAN on nine mostly stiff crystals without moments, the gap's dE/d ln V was on average 1.0 eV from the measured one and its dE/dP 7 meV per GPa, though a soft crystal's error per GPa can be many times that."}, "notes": ["The remaining notes are on the crystal's structure and ground state.", "The gap in r²SCAN is typically 20 to 30% too narrow, by our tests."], "structure": {"cell": {"a": 4.625, "b": 8.007, "c": 14.153, "beta": 89.69}, "sites": [["Na", "4a", 0, 0.005, 0], ["Ca", "4a", 0.0119, 0.01, 0.2511], ["Be", "4a", 0.0072, 0.3189, 0.1135], ["Be", "4a", 0.0354, 0.3399, 0.8892], ["B", "4a", 0.0266, 0.3188, 0.3625], ["B", "4a", 0.4896, 0.1529, 0.1399], ["O", "4a", 0.1464, 0.4749, 0.3672], ["O", "4a", 0.1956, 0.1797, 0.3771], ["O", "4a", 0.2407, 0.2035, 0.8386], ["O", "4a", 0.2811, 0.3303, 0.6271], ["O", "4a", 0.3101, 0.2829, 0.1664], ["O", "4a", 0.3665, -0.0032, 0.1314], ["F", "4a", 0.1085, 0.3078, 0.0018]], "relaxed_in": "r²SCAN", "starting_structure": "a measured one from the Crystallography Open Database"}, "values": {"gap_slope_with_pressure_meV_per_GPa": 86.6, "gap_slope_with_log_volume_eV": -6.77, "least_direct_gap_slope_with_log_volume_eV": -7.35, "hydrostatic_bulk_modulus_GPa": 78.2}, "ground_state": {"method": "r²SCAN", "program": "dft", "energy_above_hull_meV_per_atom": 13, "band_gap_eV": 5.83, "magnetic_order": "none"}, "notes_on_the_results": {"notes": ["With 2% less and more volume (steps of 0.02 in ln V), and the shape and atoms relaxed, the pressure changes by +1.65 and −1.47 GPa, which is a bulk modulus of 78.2 GPa. Each 1% of volume changes a by 0.26%, b by 0.26% and c by 0.48%, and the angles too.", "The r²SCAN gap changes by +134 meV when squeezed and by −137 meV when stretched, so dE/d ln V is −6.77 eV and dE/dP is 86.6 meV per GPa.", "The least direct gap changes by +144 meV when squeezed and by −150 meV when stretched, so its dE/d ln V is −7.35 eV and its dE/dP is 94.0 meV per GPa."]}, "run_times": {"this_property": ["r²SCAN relaxation in a fixed cell, 7 runs (26 atoms, 144 k-points): from 23 s (2 steps) to 71 s (5 steps) on 16 vCPUs (AMD EPYC), summing to 4.2 min.", "r²SCAN single point with band energies, 3 runs (26 atoms, bands at 40 k-points): from 15 s (42 k-points) to 15 s (45 k-points) on 16 vCPUs (AMD EPYC), summing to 45 s.", "Together these used 80 vCPU-minutes."]}}